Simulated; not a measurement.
{"formula": "Pd2Cu2Au3", "space_group": "C2/m", "property": "electric field gradients and quadrupole couplings", "method": {"name": "r²SCAN", "program": "our DFT code", "known_error": "These runs use's own PAW data, which differ from the ground state's."}, "notes": ["The gradients are for atoms at rest. Vzz is the tensor's principal value of largest size. A coupling is the size of eQVzz/h, for the isotope's tabulated quadrupole moment Q (Stone, IAEA, INDC(NDS)-0833, 2021). A site's number counts its element's sites in the structure's order.", "Spin–orbit coupling is left out, which can move the gradients at and beside Au. In our tests it moved some heavy elements' by next to nothing, and Bi's in Bi₂Se₃ by over half."], "caution": "Some of these results are doubtful; see the notes after them.", "values": {"sites": {"Pd": {"Vzz_1e21_V_per_m2": 1.11, "asymmetry": 0.32, "isotope": "105Pd", "quadrupole_coupling_size_MHz": 17.7, "highest_NQR_line_MHz": 5.22}, "Cu": {"Vzz_1e21_V_per_m2": -1.05, "asymmetry": 0.4, "isotope": "63Cu", "quadrupole_coupling_size_MHz": 5.56, "highest_NQR_line_MHz": 2.85}, "Au1": {"Vzz_1e21_V_per_m2": 9.14, "asymmetry": 0.16, "Vzz_axis": "at 83° to its shortest bond (to Pd)", "isotope": "197Au", "quadrupole_coupling_size_MHz": 121, "highest_NQR_line_MHz": 60.7}, "Au2": {"Vzz_1e21_V_per_m2": -4.27, "asymmetry": 0.17, "Vzz_axis": "at 29° to its shortest bond (to Pd)", "isotope": "197Au", "quadrupole_coupling_size_MHz": 56.5, "highest_NQR_line_MHz": 28.4}}}, "structure": {"cell": {"a": 8.701, "b": 3.933, "c": 6.271, "beta": 99.06}, "sites": [["Pd", "4i", 0.4216, 0, 0.2702], ["Cu", "4i", 0.2855, 0, 0.8605], ["Au", "2a", 0, 0, 0], ["Au", "4i", 0.1427, 0, 0.4287]], "relaxed_in": "r²SCAN", "starting_structure": "a calculated one from the Alexandria database"}, "ground_state": {"method": "r²SCAN", "program": "our DFT code", "energy_above_hull_meV_per_atom": 23, "magnetic_order": "none"}, "notes_on_the_results": {"notes": ["By Löwdin's projections in our DFT code, Au1's d orbitals hold 9.74 electrons, and dxy + dx²−y² − (dxz + dyz)/2 − dz² is 0.00, with z along the axis of Vzz; Au2's d orbitals hold 9.74 electrons, and dxy + dx²−y² − (dxz + dyz)/2 − dz² is +0.01, with z along the axis of Vzz. These counts move charge from anions to cations, so they compare only between sites with like neighbours, and to about 0.03 electron. A positive imbalance makes Vzz more positive, but uneven p orbitals, which aren't counted, often outweigh it.", "The gradient at Pd is what is left of large parts that cancel. In our repeats of gradients over 0.3 × 10²¹ V/m² that passed our other checks, our DFT code's and VASP's sizes differed by over a quarter at 3 of 36 sites of Pd.", "The gradient at Au1 and Au2 is less sure than the known error says. Those of linear gold(I) were 11 to 38% too small, and those of square-planar gold(III) up to 1.9 mm/s off, most of all where the measured one is near zero.", "At Pd and Cu, a coarser mesh of k-points may change the gradient by up to a quarter, or by 0.04 × 10²¹ V/m² where it is small."]}, "run_times": {"this_property": ["Our DFT code, r²SCAN single point with electric field gradients (7 atoms, 4,032 k-points): 3.4 min on 16 vCPUs (Intel Xeon).", "Our DFT code, r²SCAN single point with electric field gradients on a coarser k-mesh as a check (7 atoms, 1,920 k-points): 2.1 min on 4 vCPUs (Intel Xeon).", "Our DFT code, r²SCAN single point (7 atoms, 864 k-points): 18 s on 16 vCPUs (AMD EPYC).", "Together these used 68 vCPU-minutes."]}}